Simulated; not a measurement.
{"formula": "BaNiGe", "space_group": "P2_13", "property": "optical response and colour of a metal", "method": {"name": "r²SCAN", "program": "dft", "known_error": "In our tests on 21 metals, its reflectance near 633 nm missed the measured one by 4 percentage points in the median, but by 19 to 28 in copper, TiN and AuAl₂, and in an earlier test by 38 in VN."}, "notes": ["The spectrum is that of independent particles, without local fields or spin–orbit coupling. The free electrons' damping isn't calculated, but taken as 0.1 eV. The transitions between bands are smeared by 0.1 eV, and their lifetimes, which would smooth peaks and dips, are left out.", "A reflectance is a flat surface's at normal incidence, and the colour is that of its mirror reflection in daylight. They and ε are means over polarisations. The film is free-standing and has that mean ε, and the sunlight is AM1.5G. The sphere is far smaller than the wavelength, and a value for a range is a mean over photon energy.", "The lowest plasmon is taken as the first energy at which ε₁ rises through zero with an ε₂ under 2, or under 5 if that zero is sharp. The strongest peak of energy loss can lie far higher. Over 8 eV ε₁ often grazes zero, so the plasmon can be many eV wide, and another zero could have counted. Its energy hasn't been tested against measurement."], "values": {"unscreened_plasma_energy_of_free_electrons_eV": 2.15, "lowest_plasmon_eV": 11.36, "interband_onset_eV": null, "reflectance_percent": {"450 nm": 45, "550 nm": 54, "633 nm": 55, "650 nm": 53}, "permittivity_at_633_nm": {"ε1": 2.7, "ε2": 24}, "interband_ε2": {"0.5 eV": 25, "0.75 eV": 29, "1 eV": 29, "1.25 eV": 22, "1.5 eV": 15, "2 eV": 23, "3 eV": 7.4, "5 eV": 5.7}, "colour_CIELAB": {"L*": 79, "a*": -2, "b*": 10, "C*": 10}, "sunlight_absorbed_by_an_opaque_piece_percent": 49, "daylight_through_a_10_nm_film_percent": 26, "absorption_of_a_small_sphere_in_water_um2_per_um3": {"400 to 700 nm": 21, "700 to 1350 nm": 5.7}, "mean_interband_ε2_from_800_to_2500_nm": 25}, "structure": {"cell": {"a": 6.565}, "sites": [["Ba", "4a", 0.1042, 0.1042, 0.1042], ["Ni", "4a", 0.8464, 0.8464, 0.8464], ["Ge", "4a", 0.4014, 0.4014, 0.4014]], "relaxed_in": "r²SCAN", "starting_structure": "a calculated one from the Open Quantum Materials Database"}, "ground_state": {"method": "r²SCAN", "program": "dft", "energy_above_hull_meV_per_atom": 0, "magnetic_order": "none"}, "notes_on_the_results": {"notes": ["The mean ε₁ first rises through zero at 0.36 eV, but with an ε₂ of 35 that is too damped to count as a plasmon. The lowest zero that is sharp, or has little loss, is the plasmon at 11.36 eV.", "Up to 8 eV, the mean ε₂ of the transitions between bands has local peaks of 29 at 0.8 eV, 23 at 1.9 eV and 9.4 at 4.2 eV. It is already over 1 at 0.3 eV, the lowest energy that is looked at, so no onset is given. A clear window, in which it stays under 1 just above the plasmon, is looked for only where the plasmon lies under 5 eV.", "Between 0.5 and 5 eV, a small sphere of it in water absorbs with its most prominent peak at 2.83 eV, where its cross-section for each volume is 37 μm² per μm³ and ε is −1.1 + 7.4i. By 5 eV that cross-section has risen further, to 80. The sphere's plasmon needs ε₁ near −3.5 and a small ε₂."]}, "run_times": {"this_property": ["r²SCAN single point with independent-particle optics (12 atoms, 250 k-points, 204 bands, k·p interpolation between the k-points): 99 s on 4 vCPUs (AMD EPYC)."]}}